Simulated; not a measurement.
{"formula": "SrHfO3", "space_group": "R-3c", "property": "spin–orbit splittings at the band edges", "method": {"name": "r²SCAN with spin–orbit coupling", "program": "dft", "known_error": "In our tests on 11 semiconductors with no atom heavier than tellurium, r²SCAN's split-off energies were typically 5% under the measured ones (in Carrier and Wei, arXiv:cond-mat/0403409), while its gaps are usually too narrow, and its spin splittings have had only one test against measurement (Sakano et al., arXiv:1205.3005)."}, "notes": ["The bands, and so the gap, were made self-consistent with spin–orbit coupling, with no atom moved.", "The crystal has an inversion, which with time reversal keeps every level twofold, so no band's spins are split.", "The remaining notes are on the crystal's structure and ground state.", "The gap in r²SCAN is typically 20 to 30% too narrow, by our tests."], "caution": "Some of these results are doubtful; see the notes after them.", "values": {"r²SCAN_gap_without_the_coupling_eV": 4.72, "r²SCAN_gap_with_the_coupling_eV": 4.62, "valence_top_at": "Γ", "conduction_bottom_at": "Γ", "valence_spin_splitting_meV": 0, "valence_spin_splitting_coefficient_α_eV_Å": 0, "conduction_split_off_energy_eV": 0.26, "conduction_spin_splitting_meV": 0, "conduction_spin_splitting_coefficient_α_eV_Å": 0}, "measured": ["Measured on SrHfO3 (cubic perovskite, Pm-3m): band gap 6.1 eV."], "structure": {"cell": {"a": 5.8, "c": 14.106}, "sites": [["Sr", "6a", 0, 0, 0.25], ["Hf", "6b", 0, 0, 0], ["O", "18e", 0.4371, 0, 0.25]], "relaxed_in": "r²SCAN", "starting_structure": "a calculated one from the Open Quantum Materials Database"}, "ground_state": {"method": "r²SCAN", "program": "dft", "energy_above_hull_meV_per_atom": 0, "magnetic_order": "none"}, "notes_on_the_results": {"notes": ["Without the coupling, the valence edge at Γ has three levels within 154 meV. With it, the second pair of levels there lies 122 meV lower than the first, and the third 232 meV lower. The closest fit to one threefold level has a split-off energy of 133 meV. That doesn't count as a value, since without the coupling another level lies only 41 meV beyond them, and may be among those pairs.", "Without the coupling, the conduction edge at Γ has three levels within 92 meV. With it, the second pair of levels there lies 66 meV higher than the first, and the third 306 meV higher. That fits one threefold level which the crystal field has split, with a split-off energy of 263 meV, though the levels' orbitals weren't examined."]}, "run_times": {"this_property": ["r²SCAN+SOC single point with band energies (10 atoms, 4×4×4 k-mesh, with a search for the band edges over many further k-points): 7 s on 16 vCPUs (AMD EPYC)."]}}